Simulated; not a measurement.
{"material": "amorphous Hf₀.₅Mg₀.₅O₁.₂₉N₀.₁₄ on GaN", "family": "amorphous insulators on GaN and silicon carbide", "design": {"channel": "GaN", "host": "Mg", "guest": "Hf", "share": 0.5, "nitrogen": 0.1}, "what": "one cell of amorphous Hf₀.₅Mg₀.₅O₁.₂₉N₀.₁₄", "formula": "Hf23Mg23N6O60", "method": "Quenched from the melt with the learned potential PET-MAD, which also gave the vibrations, and relaxed with its cell in r²SCAN (our DFT code). The gap with vibrations is from one snapshot, so its difference from the gap at rest is noisy. A gap is at Γ. It passes over one filled level for every 20 anions, and up to as many empty ones that are spread over fewer than ten atoms. The optical permittivity is from r²SCAN in VASP.", "check_against_measurements": {"summary": "Barriers for holes were compared with 18 photoemission values from three groups, mostly of simple oxides on GaN. A change of insulator within one group's values was 0.63 eV off, against 1.03 eV for predicting no change, but among the metal oxides alone it was hardly better than predicting no change. Barriers for electrons failed the same check (1.6 eV off, no better than no change), and oxynitrides, the interface's own dipole and the other properties are unchecked.", "properties": {"barrier for holes": {"bar": "missed, with an error in a change of 0.63 eV, where 0.5 was allowed and predicting no change gives 1.03", "least_change_taken_as_resolved": "0.65 eV"}}, "failed": {"barrier for electrons": "an error in a change of 1.63 eV, against a bar of 0.50 and 1.60 for predicting no change"}}, "known_limit": "Against 12 measured cases on GaN and SiC, ten of this method's conduction edges were within about 0.8 eV, as often high as low. MgO's was about 3 eV too low, and that of an oxide of Al and Ti 1.5 eV too high. So a change in the barrier for electrons between insulators was no better than predicting none.", "caveats": ["By our own rule, a cell is partly crystallised if its cations' strongest Bragg peak is over half a perfect crystal's. Glassy ones have 0.15 to 0.4 of it, and some lie between.", "The hybrid's gaps of these glasses can miss those of real films by about 2 eV either way. Silica's is 9.9 eV against a measured 8.9 (Afanas'ev and Stesmans, 2000), and MgO's barriers on GaN are 2.3 eV for holes and 0.1 for electrons, against a measured 1.2 and 2.8 (Supardan and colleagues, 2019)."], "quench_ps": 14.7, "partly_crystallised": false, "density_g_cm3": 6.887, "optical_permittivity_zz": 3.878, "gap_ev": {"r2scan": 3.846, "hse06": 4.704, "dielectric_dependent_pbe0": 5.504, "dielectric_dependent_pbe0_with_vibrations": 5.299}, "cations": {"Hf": {"anions_around": 6.174, "median_bond_angstrom": 2.107}, "Mg": {"anions_around": 4.739, "median_bond_angstrom": 2.046}}, "largest_force_left_ev_angstrom": 0.043, "structure_from_learned_potential": {"lattice_angstrom": [[11.136, 0.0, 0.0], [0.0, 11.136, 0.0], [0.0, 0.0, 11.136]], "sites_fractional": [["O", 0.9736, 0.4703, 0.4277], ["Hf", 0.8458, 0.0925, 0.523], ["Hf", 0.6702, 0.9894, 0.7716], ["Hf", 0.3134, 0.2656, 0.6665], ["Mg", 0.0798, 0.3194, 0.1126], ["O", 0.9224, 0.3208, 0.2067], ["O", 0.1829, 0.37, 0.5533], ["O", 0.6899, 0.2611, 0.1702], ["Mg", 0.4176, 0.7597, 0.4764], ["N", 0.1011, 0.8593, 0.6808], ["O", 0.2211, 0.6423, 0.1582], ["Mg", 0.218, 0.6649, 0.345], ["Hf", 0.6083, 0.4137, 0.2497], ["O", 0.9589, 0.1158, 0.6777], ["O", 0.8942, 0.7633, 0.8314], ["O", 0.2658, 0.1398, 0.0085], ["O", 0.7281, 0.21, 0.4202], ["O", 0.1057, 0.9761, 0.4201], ["O", 0.6886, 0.4989, 0.1006], ["Hf", 0.4063, 0.9026, 0.2073], ["Mg", 0.0247, 0.8429, 0.5149], ["Mg", 0.9237, 0.9126, 0.9544], ["Hf", 0.0562, 0.6864, 0.0986], ["Hf", 0.3782, 0.3589, 0.4187], ["O", 0.8899, 0.79, 0.0838], ["O", 0.4445, 0.2008, 0.5562], ["Mg", 0.2879, 0.843, 0.6793], ["O", 0.6742, 0.7226, 0.9633], ["O", 0.0449, 0.0446, 0.906], ["Hf", 0.3376, 0.506, 0.1524], ["O", 0.0151, 0.9923, 0.1437], ["Hf", 0.7361, 0.8042, 0.5106], ["O", 0.8669, 0.0386, 0.3358], ["O", 0.3103, 0.2027, 0.3727], ["O", 0.5851, 0.6878, 0.4711], ["O", 0.8345, 0.5152, 0.9103], ["Mg", 0.1146, 0.3659, 0.3775], ["N", 0.911, 0.3694, 0.7046], ["Mg", 0.9294, 0.5388, 0.5952], ["O", 0.0687, 0.5678, 0.7039], ["Hf", 0.2458, 0.5501, 0.6585], ["O", 0.2756, 0.977, 0.8172], ["Hf", 0.0459, 0.0838, 0.296], ["Mg", 0.5672, 0.587, 0.9983], ["Mg", 0.2647, 0.3038, 0.9153], ["O", 0.5561, 0.8134, 0.1792], ["O", 0.0456, 0.7123, 0.2986], ["N", 0.4861, 0.0673, 0.2584], ["Mg", 0.6124, 0.2525, 0.5505], ["Hf", 0.0414, 0.2731, 0.6286], ["O", 0.3469, 0.8952, 0.0334], ["O", 0.8699, 0.9214, 0.5466], ["O", 0.2047, 0.1275, 0.6051], ["O", 0.7736, 0.7566, 0.3169], ["O", 0.3926, 0.44, 0.5907], ["Hf", 0.7479, 0.4097, 0.7819], ["Mg", 0.5044, 0.0244, 0.5587], ["O", 0.2729, 0.6697, 0.5272], ["O", 0.9788, 0.2188, 0.456], ["O", 0.6191, 0.3777, 0.6636], ["O", 0.6041, 0.5359, 0.8334], ["O", 0.3986, 0.5884, 0.0058], ["N", 0.6765, 0.8236, 0.6893], ["O", 0.433, 0.3439, 0.2297], ["Mg", 0.479, 0.4383, 0.7604], ["O", 0.8037, 0.0455, 0.8975], ["O", 0.4036, 0.2332, 0.8168], ["Hf", 0.7325, 0.6884, 0.7924], ["Mg", 0.8631, 0.8975, 0.2188], ["Hf", 0.1714, 0.9827, 0.0362], ["O", 0.7059, 0.1164, 0.64], ["O", 0.7453, 0.4907, 0.3532], ["O", 0.8976, 0.6954, 0.5064], ["O", 0.9784, 0.3201, 0.9708], ["O", 0.7272, 0.0073, 0.1447], ["O", 0.2589, 0.4761, 0.3355], ["Hf", 0.0728, 0.728, 0.8127], ["Mg", 0.3008, 0.7285, 0.9623], ["Hf", 0.1202, 0.0279, 0.7393], ["Mg", 0.6026, 0.6938, 0.2914], ["O", 0.2442, 0.3739, 0.0741], ["O", 0.146, 0.2543, 0.7797], ["O", 0.6479, 0.9636, 0.4461], ["Mg", 0.2667, 0.0425, 0.4596], ["N", 0.1196, 0.8134, 0.9742], ["O", 0.3707, 0.917, 0.5393], ["O", 0.4997, 0.0256, 0.7311], ["O", 0.35, 0.7825, 0.32], ["O", 0.301, 0.4328, 0.7896], ["O", 0.5033, 0.5598, 0.232], ["Hf", 0.3478, 0.1807, 0.184], ["Hf", 0.6631, 0.1358, 0.0211], ["Hf", 0.8975, 0.615, 0.3354], ["Mg", 0.0059, 0.4558, 0.8538], ["O", 0.2432, 0.0182, 0.211], ["O", 0.2696, 0.6926, 0.7801], ["O", 0.1351, 0.2335, 0.2483], ["O", 0.557, 0.3853, 0.4258], ["N", 0.5826, 0.9918, 0.9376], ["O", 0.4878, 0.1815, 0.0383], ["Hf", 0.6633, 0.0779, 0.3023], ["Hf", 0.4189, 0.0646, 0.8955], ["O", 0.7629, 0.566, 0.6575], ["O", 0.9199, 0.5566, 0.1524], ["Hf", 0.8303, 0.3816, 0.0685], ["Mg", 0.9235, 0.1776, 0.8672], ["Mg", 0.8574, 0.3355, 0.3695], ["Mg", 0.6339, 0.5163, 0.5276], ["Mg", 0.8063, 0.6399, 0.0439], ["Mg", 0.6476, 0.8697, 0.0494], ["O", 0.7419, 0.2813, 0.9251], ["O", 0.071, 0.586, 0.9498]]}, "structure_after_r2scan": {"lattice_angstrom": [[11.471, 0.004, 0.079], [0.004, 10.844, 0.147], [0.079, 0.147, 11.066]], "sites_fractional": [["O", 0.9729, 0.475, 0.4296], ["Hf", 0.8399, 0.105, 0.5402], ["Hf", 0.666, 0.9868, 0.777], ["Hf", 0.3081, 0.2674, 0.6651], ["Mg", 0.0793, 0.3315, 0.114], ["O", 0.9122, 0.285, 0.2179], ["O", 0.1793, 0.3776, 0.5527], ["O", 0.6835, 0.2661, 0.1863], ["Mg", 0.4216, 0.763, 0.4677], ["N", 0.0917, 0.8535, 0.6772], ["O", 0.2337, 0.645, 0.1463], ["Mg", 0.2297, 0.6742, 0.3365], ["Hf", 0.6139, 0.4255, 0.2567], ["O", 0.9581, 0.114, 0.6878], ["O", 0.9048, 0.7367, 0.8322], ["O", 0.2642, 0.1285, 0.0015], ["O", 0.726, 0.2191, 0.433], ["O", 0.0859, 0.9911, 0.4161], ["O", 0.7041, 0.4997, 0.1075], ["Hf", 0.4217, 0.9063, 0.1827], ["Mg", 0.0091, 0.8534, 0.5173], ["Mg", 0.9337, 0.8838, 0.9431], ["Hf", 0.0647, 0.6708, 0.0996], ["Hf", 0.3857, 0.3576, 0.4162], ["O", 0.9041, 0.7791, 0.0939], ["O", 0.4419, 0.2037, 0.5527], ["Mg", 0.273, 0.8319, 0.6561], ["O", 0.6938, 0.7297, 0.9665], ["O", 0.0451, 0.0352, 0.9105], ["Hf", 0.3499, 0.5064, 0.1479], ["O", 0.0209, 0.0035, 0.1575], ["Hf", 0.7308, 0.8105, 0.5113], ["O", 0.8515, 0.044, 0.3453], ["O", 0.3178, 0.199, 0.3647], ["O", 0.5855, 0.6928, 0.4683], ["O", 0.8377, 0.4983, 0.9137], ["Mg", 0.1221, 0.3896, 0.3817], ["N", 0.9023, 0.365, 0.7056], ["Mg", 0.9267, 0.5417, 0.5988], ["O", 0.0706, 0.5571, 0.7008], ["Hf", 0.2447, 0.5446, 0.6525], ["O", 0.2707, 0.9575, 0.7953], ["Hf", 0.0169, 0.1135, 0.3022], ["Mg", 0.576, 0.603, 0.0156], ["Mg", 0.2859, 0.2986, 0.922], ["O", 0.57, 0.8207, 0.1562], ["O", 0.0568, 0.7005, 0.2945], ["N", 0.5043, 0.0838, 0.21], ["Mg", 0.6056, 0.2567, 0.5609], ["Hf", 0.0393, 0.2777, 0.6356], ["O", 0.3467, 0.8897, 0.0177], ["O", 0.8577, 0.9293, 0.5547], ["O", 0.197, 0.1299, 0.6037], ["O", 0.7753, 0.7658, 0.316], ["O", 0.3866, 0.4423, 0.5845], ["Hf", 0.7453, 0.3992, 0.7894], ["Mg", 0.4862, 0.0225, 0.5552], ["O", 0.2753, 0.678, 0.5262], ["O", 0.9688, 0.2235, 0.4663], ["O", 0.6107, 0.3834, 0.6749], ["O", 0.6141, 0.5393, 0.8464], ["O", 0.4089, 0.5835, 0.9941], ["N", 0.678, 0.8199, 0.6908], ["O", 0.4422, 0.3529, 0.2352], ["Mg", 0.4818, 0.4577, 0.7714], ["O", 0.8055, 0.9911, 0.8919], ["O", 0.3903, 0.2058, 0.8051], ["Hf", 0.7385, 0.6833, 0.7954], ["Mg", 0.8667, 0.9067, 0.2146], ["Hf", 0.1648, 0.9789, 0.0471], ["O", 0.7044, 0.1282, 0.6601], ["O", 0.7495, 0.4974, 0.36], ["O", 0.8965, 0.7024, 0.5031], ["O", 0.972, 0.3002, 0.9812], ["O", 0.7363, 0.0186, 0.148], ["O", 0.2706, 0.4855, 0.3347], ["Hf", 0.0789, 0.7134, 0.8106], ["Mg", 0.2982, 0.7206, 0.9579], ["Hf", 0.1166, 0.022, 0.7398], ["Mg", 0.607, 0.7103, 0.2859], ["O", 0.2518, 0.3658, 0.0849], ["O", 0.144, 0.2676, 0.7813], ["O", 0.6318, 0.9686, 0.447], ["Mg", 0.2485, 0.0447, 0.4451], ["N", 0.1193, 0.806, 0.9739], ["O", 0.3567, 0.9207, 0.5214], ["O", 0.4956, 0.9936, 0.7263], ["O", 0.3729, 0.7797, 0.304], ["O", 0.3116, 0.4291, 0.789], ["O", 0.5162, 0.5727, 0.213], ["Hf", 0.3437, 0.1898, 0.1777], ["Hf", 0.6023, 0.1596, 0.0469], ["Hf", 0.9, 0.6228, 0.3343], ["Mg", 0.0032, 0.4363, 0.8564], ["O", 0.265, 0.015, 0.2086], ["O", 0.2649, 0.6853, 0.7762], ["O", 0.1292, 0.2515, 0.2622], ["O", 0.5572, 0.3963, 0.4315], ["N", 0.5726, 0.0132, 0.9432], ["O", 0.4583, 0.2478, 0.0235], ["Hf", 0.6742, 0.0884, 0.302], ["Hf", 0.4046, 0.0363, 0.8781], ["O", 0.7629, 0.5634, 0.6568], ["O", 0.9323, 0.535, 0.1571], ["Hf", 0.8276, 0.3615, 0.0766], ["Mg", 0.9073, 0.1487, 0.8846], ["Mg", 0.8571, 0.3439, 0.3786], ["Mg", 0.6404, 0.5214, 0.5305], ["Mg", 0.82, 0.63, 0.042], ["Mg", 0.6777, 0.8923, 0.0371], ["O", 0.7372, 0.2643, 0.9387], ["O", 0.0775, 0.5644, 0.9531]]}, "run_times": ["r²SCAN and HSE06 on the channel's crystal in our DFT code (4 atoms): 11 s on 16 vCPUs (Intel Xeon).", "melt, quench and vibrations of the glass with PET-MAD, 6 runs (112 atoms): 1,973 to 2,738 s each on 4 vCPUs (AMD EPYC).", "r²SCAN relaxation of the glass in our DFT code, 6 runs (112 atoms): 167 to 360 s each on 16 vCPUs (AMD EPYC, Intel Xeon).", "levels of the glass in our DFT code, once with HSE06 and twice with dielectric-dependent PBE0, 6 runs (112 atoms): 385 to 897 s each on 16 vCPUs (AMD EPYC, Intel Xeon).", "melt and quench of the insulator on the channel with PET-MAD, 10 runs (293 atoms): 694 to 1,931 s each on 16 vCPUs (AMD EPYC, Intel Xeon).", "r²SCAN relaxation of the stack in our DFT code, 10 runs (383 atoms): 465 to 1,426 s each on 16 vCPUs (Intel Xeon)."]}